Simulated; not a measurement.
{"formula": "YAu8Al4", "space_group": "I4/mmm", "property": "relaxed structure and formation energy", "method": {"name": "r²SCAN", "program": "our DFT code", "known_error": "On alloys and other crystals with few anions or none in our tests, it missed measured formation enthalpies by 0.05 eV per atom and volumes by 1.5% on average. Its competing phases and elements may have used any of our builds. Put on one zero, their energies agreed within 0.13 meV per atom in nine of ten, but about one magnetic run in fifty ended in another state."}, "notes": ["A learned potential took the relaxation's first steps, and DFT finished it. No distortion of lower symmetry was looked for, except any that an order of spins or orbitals brings, so the crystal may be unstable against one.", "The values with spin–orbit coupling rest on a further run, with no atom moved. All the others leave it out. In our tests on six compounds, our DFT code and VASP differed by 0.01 eV per atom on average in the coupling's effect on the formation energy.", "The hull is built from a list of measured and predicted phases of these elements, in the same method. Most of those were relaxed by a learned potential and then loosely by DFT, which in a few left the potential's cell as it was.", "In our tests the cohesive energies of 22 transition metals missed by 0.4 eV per atom on average, and a compound carries its elements' errors in proportion.", "The states at the Fermi level are averaged over about 0.1 eV.", "A label such as Au1 counts that element's sites, in the structure's order.", "The formation energy is relative to hcp Y (ferromagnetic in r²SCAN, unlike the real metal; the moments lower that metal by about 40 meV per Y atom), fcc Au and fcc Al.", "Our list of phases has no other structure of this formula, so none was compared."], "structure": {"cell": {"a": 9.099, "c": 5.527}, "sites": [["Y", "2a", 0, 0, 0], ["Au", "8i", 0.3246, 0, 0], ["Au", "8j", 0.2804, 0.5, 0], ["Al", "8f", 0.25, 0.25, 0.25]], "relaxed_in": "r²SCAN", "before_relaxation": {"source": "a calculated one from the Alexandria database", "space_group": "I4/mmm", "cell": {"a": 9.197, "c": 5.56}, "sites": [["Y", "2a", 0, 0, 0], ["Au", "8i", 0.3244, 0, 0], ["Au", "8j", 0.2807, 0.5, 0], ["Al", "8f", 0.25, 0.25, 0.25]]}}, "values": {"formation_energy_eV_per_atom": -0.503, "energy_above_hull_meV_per_atom": 19, "cohesive_energy_eV_per_atom": 4.03, "band_gap_eV": 0.0, "states_at_fermi_level_per_eV_per_atom": 0.36, "unenhanced_sommerfeld_coefficient_mJ_per_K2_per_mol_of_atoms": 0.85, "density_g_per_cm3": 12.86, "volume_Å3_per_atom": 17.6, "magnetic_order": "none", "formation_energy_with_spin_orbit_eV_per_atom": -0.523, "band_gap_with_spin_orbit_eV": 0.0, "states_at_fermi_level_with_spin_orbit_per_eV_per_atom": 0.35, "dimensions_of_bonding": 3, "is_polar": false, "nearest_neighbours_Å": {"Au–Al": 2.68, "Y–Au": 2.95}, "neighbours": {"Y": "12 Au (4 at 2.95 and 8 at 3.41 Å)", "Au1": "4 Al at 2.75 Å, 9 Au at 2.92 to 3.57 Å and 1 Y at 2.95 Å", "Au2": "4 Al at 2.68 Å, 6 Au (2 at 2.83, 2 at 2.92 and 2 at 3.01 Å) and 2 Y at 3.41 Å [distorted icosahedron]", "Al": "8 Au (4 at 2.68 and 4 at 2.75 Å) and 2 Al at 2.76 Å"}, "shortest_distances_of_other_pairs_Å": {"Y–Al": 3.5}, "lowest_mixture_of_other_formulas": [{"formula": "Y2Au9Al3", "space_group": "C2/c", "share_of_atoms": 0.538, "formation_energy_eV_per_atom": -0.651, "structure_is_from": "Alexandria"}, {"formula": "Au7Al4", "space_group": "P2_1/m", "share_of_atoms": 0.381, "formation_energy_eV_per_atom": -0.349, "structure_is_from": "our own calculations"}, {"formula": "AuAl2", "space_group": "Fm-3m", "share_of_atoms": 0.081, "formation_energy_eV_per_atom": -0.483, "structure_is_from": "the Materials Project"}], "energy_above_that_mixture_meV_per_atom": 19}, "notes_on_the_results": {"notes": ["The relaxed crystal is itself among the listed phases, one from Alexandria.", "No lower state came from starting with parallel spins."]}, "run_times": {"relaxation_and_ground_state": ["The learned potential PET-MAD, first guess at the structure, which DFT may not use (13 atoms): 11 s on 4 vCPUs (Intel Xeon).", "Our DFT code, r²SCAN single point, 5 runs (13 atoms): from 7 s (160 k-points, light settings) to 23 s (384 k-points) on 4 vCPUs (Intel Xeon), summing to 75 s.", "Our DFT code, r²SCAN relaxation (13 atoms, 160 k-points, 6 steps): 25 s on 4 vCPUs (Intel Xeon 6975P-C).", "Our DFT code, r²SCAN single point with band energies (13 atoms, 180 k-points, bands at 139 k-points): 22 s on 4 vCPUs (AMD EPYC 9R45).", "Our DFT code, r²SCAN single point with density of states (13 atoms, 6×6×6 k-mesh, 12×12×12 k-mesh for the density of states): 8 s on 16 vCPUs (AMD EPYC).", "Our DFT code, r²SCAN+SOC single point with density of states (13 atoms, 6×6×6 k-mesh, 12×12×12 k-mesh for the density of states): 55 s on 16 vCPUs (AMD EPYC).", "Together these used 26 vCPU-minutes."]}}